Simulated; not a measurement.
{"formula": "Ho2Al", "space_group": "Pnma", "property": "surface energy and work function", "of": {"face": "(1 0 0)", "terminations": ["Ho, with Al at 0.13 Å beneath it as cut", "Ho, with Ho at 0.34 Å beneath it as cut"]}, "method": {"name": "r²SCAN on a slab", "program": "our DFT code", "known_error": "In our r²SCAN tests, work functions were 0.2 eV too low on average and up to 0.7 (37 faces of 16 crystals), and five elements' mean surface energies within 21% of measurement; compounds' are untested."}, "notes": ["The surface stress is rough: in our test on one face of a metal, it went from 0.8 to 1.9 N/m with the mesh and the thickness.", "The cut breaks 19.0 Ho–Al (3.13 to 3.52 Å) and 16.9 Ho–Ho (3.34 to 3.57 Å) bonds per nm², for the two new faces together.", "The slab's two sides differ, so its energy and stress are their means, and any pair of numbers is in the order of the terminations.", "The slab is bare and stoichiometric. A learned potential (PET-OMat) chose its cut and starting positions, from which r²SCAN relaxed it, with its middle held. A reconstruction may have been missed, and no other thickness was tried.", "The remaining notes are on the crystal's structure and ground state.", "Ho is calculated as trivalent, with its 4f electrons held in the core, so their moment and levels are left out. Its PAW file is pslibrary's, regenerated with an added f projector that was set by agreement with VASP."], "caution": "The crystal's structure or ground state is in some doubt; see the notes after the results.", "values": {"mean_surface_energy_J_per_m2": 1.27, "work_function_eV": [3.44, 2.62], "mean_tensile_surface_stress_averaged_over_directions_N_per_m": 1.1, "outer_atoms_move_out_from_slab_middle_A": [{"Ho": -0.1}, {"Ho": 0.0}]}, "structure": {"cell": {"a": 6.509, "b": 5.059, "c": 9.363}, "sites": [["Ho", "4c", 0.026, 0.25, 0.2098], ["Ho", "4c", 0.1903, 0.25, 0.5732], ["Al", "4c", 0.2108, 0.25, 0.8969]], "relaxed_in": "r²SCAN", "starting_structure": "a calculated one from the Materials Project", "slab": {"atoms": 24, "thickness_A": 13.0, "surface_cell": {"a": 5.06, "b": 9.36, "gamma": 90.0}}}, "ground_state": {"method": "r²SCAN", "program": "our DFT code", "energy_above_hull_meV_per_atom": 0, "magnetic_order_without_4f_moments": "none"}, "notes_on_the_results": {"notes": ["Another cut of this face gives 1.3 J/m², as the mean of its two sides.", "Another cut of this face gives 1.31 J/m².", "The remaining notes are on the crystal's structure and ground state.", "Learned potentials relaxed some other structures of this formula and put them higher, and DFT didn't calculate them, so one may still be lower."]}, "run_times": {"this_property": ["The learned potential PET-OMat, first guess at the structure, which DFT may not use (12 atoms): 9 s on 4 vCPUs (AMD EPYC).", "The learned potential PET-OMat, screening and relaxations of candidate slabs, 3 runs (at most 112 atoms): from 37 s (1 face) to 3.4 min (14 faces) on 16 vCPUs (AMD EPYC), summing to 4.8 min.", "Our DFT code, r²SCAN relaxation in a fixed cell, 7 runs (cell with vacuum): from 35 s (24 atoms, 32 k-points, 5 steps) to 1.9 min (48 atoms, 16 k-points, 5 steps) on 16 vCPUs (AMD EPYC), summing to 8.0 min.", "Our DFT code, r²SCAN single point, 11 runs: from 13 s (12 atoms, 693 k-points) to 2.4 min (48 atoms, 36 k-points, cell with vacuum) on 16 vCPUs (AMD EPYC), summing to 7.9 min.", "Together these used 5.5 vCPU-hours.", "These runs were for 7 cuts of its faces together."]}}